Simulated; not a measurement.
{"conductor": "RuAl (CsCl type)", "space_group": "Pm-3m (221)", "shape": "a free-standing wire along [100]", "atoms_in_the_bare_cut's_repeat": "Al2Ru2", "nominal_diameter_nm_at_r²SCAN's_lattice": 0.48, "series": ["The wires of RuAl (CsCl type) along [100]"], "about": "The ballistic conductance counts the channels that are open along the current, with the atoms at rest. It's the most that this perfect periodic structure could pass, with ideal contacts, and isn't a resistivity: a real line conducts far less once it's longer than a mean free path, and roughness can scatter its surface's states most.", "method": "Plane-wave PAW DFT in VASP, in r²SCAN, PBEsol, RPBE and PBEsol+SOC, at 450 eV, with the datasets Al and Ru_pv, about 11 Å of vacuum and no dipole correction. The structure is r²SCAN's, and in PBEsol and RPBE it's scaled evenly to that method's own bulk volume, without being relaxed again. PBEsol+SOC adds spin–orbit coupling to PBEsol's converged potential, without further self-consistency. The self-consistent run, which gives the work function, has a Gaussian smearing of 0.06 eV, and k-points that span 60 Å or more. In its fixed potential we took the bands and their slopes at 106 k-points in r²SCAN, on a mesh that is 7 times as fine near the Fermi level. Our own script then continued each level linearly across its cell of that mesh, found the chemical potential at 300 K, and averaged the number of open channels over the electrons' energies. The bulk's values are calculated likewise, along the same direction. The nominal diameter and cross-section are those of a cylinder that holds the conductor's atoms at the bulk's mean volume for an atom. The excess energy is at 0 K, over as much of the bulk crystal as its atoms make. 1 fΩ m² is 10⁻¹⁵ Ω m², and one quantum is 77.5 µS.", "structure_found_by": "Of the round cuts of about this diameter through the crystal, we took the one that breaks the fewest bonds for its girth and keeps near the formula, by a count of bonds and not by DFT. It keeps r²SCAN's bulk lattice along its axis, in the shortest repeat. PBEsol relaxed all its atoms, both as cut and from a shaken start with no symmetry. The shaken one ended no lower, to within 4 meV, so r²SCAN then relaxed the other. Longer repeats and other packings weren't searched, so it needn't be the lowest form, and a real wire might reconstruct or break up. r²SCAN's relaxation has 0.1 eV of smearing, and k-points that span 40 Å or more. With those it also tried a start with parallel moments and one with mixed signs. No moment of 0.1 μB stayed that lowers the cell by 3 meV, so the final runs start with no spin. r²SCAN was also searched again with its final run's settings, from parallel and mixed moments, and the lowest settled state is taken if it's over 3 meV lower, in that method alone and with no further relaxation.", "tests": "Our sums gave free electrons' exact conductance within 1% in one, two and three dimensions, but they can miscount at a node or a small gap, usually upwards, unless the mesh there is very fine. Several metals' bulk conductances are within about 1% of those that a second code, our DFT code, gave by another method, and CoSi's and CuAl2's within 3%. A finer mesh moved most tested bulks' by at most about 1%. In six wires, of Cu, Ru, Mo, NiAl, CoSi and NbAs, a cutoff of 600 eV, 5 Å more vacuum or denser k-points in the self-consistent run moved r²SCAN's conductance by at most 1.3%, its excess energy by 0.2% and its work function by 0.09 eV (2%). Two other settings matter more. ", "lab_check": "The conductance hasn't been checked against measurements. The work functions missed our check, on 24 clean faces of ten elements, in films of 1.5 nm or more, against Derry, Kern and Worth's recommended values (as arXiv:1902.07811 quotes them). On average r²SCAN's were 0.28 eV (5.9%) off, PBEsol's 0.20 eV (4.2%) and RPBE's 0.41 eV (8.7%), mostly too low, where our mark was 5%. Their changes between faces were 38 to 43% off, against a mark of 35%, though about 89% had the right sign.", "doubts": ["Some of these results are doubtful; see the notes after them."], "results": {"r²SCAN": {"ballistic_conductance_along": {"[100]": {"in_quanta_of_2e2_over_h": 3.91, "per_area_of_the_cross_section_per_fOhm_m2": 1.7, "the_bulk's_per_fOhm_m2": 1.27, "over_the_bulk's": 1.34, "quanta_with_the_chemical_potential_shifted_by_eV": {"-0.2": 4.43, "-0.1": 4.01, "+0.1": 3.17, "+0.2": 2.97}, "conductivity_over_the_bulk's_if_all_states_had_one_lifetime": 1.13}}, "density_of_states_at_the_chemical_potential_per_eV_and_atom_of_the_conductor": 0.77, "the_bulk's_density_of_states": 0.773, "work_function_eV": 3.98, "excess_energy_eV_per_atom": 1.927, "excess_energy_per_nominal_surface_J_m2": 2.77}, "PBEsol": {"lengths_scaled_by": 0.9978, "ballistic_conductance_along": {"[100]": {"in_quanta_of_2e2_over_h": 3.93, "per_area_of_the_cross_section_per_fOhm_m2": 1.72, "the_bulk's_per_fOhm_m2": 1.28, "over_the_bulk's": 1.34, "quanta_with_the_chemical_potential_shifted_by_eV": {"-0.2": 4.97, "-0.1": 4.16, "+0.1": 3.2, "+0.2": 3.01}, "conductivity_over_the_bulk's_if_all_states_had_one_lifetime": 1.13}}, "density_of_states_at_the_chemical_potential_per_eV_and_atom_of_the_conductor": 0.822, "the_bulk's_density_of_states": 0.794, "work_function_eV": 4.02, "excess_energy_eV_per_atom": 1.995, "excess_energy_per_nominal_surface_J_m2": 2.88}, "RPBE": {"lengths_scaled_by": 1.0125, "ballistic_conductance_along": {"[100]": {"in_quanta_of_2e2_over_h": 3.9, "per_area_of_the_cross_section_per_fOhm_m2": 1.66, "the_bulk's_per_fOhm_m2": 1.24, "over_the_bulk's": 1.34, "quanta_with_the_chemical_potential_shifted_by_eV": {"-0.2": 4.89, "-0.1": 4.1, "+0.1": 3.16, "+0.2": 2.96}, "conductivity_over_the_bulk's_if_all_states_had_one_lifetime": 1.11}}, "density_of_states_at_the_chemical_potential_per_eV_and_atom_of_the_conductor": 0.881, "the_bulk's_density_of_states": 0.855, "work_function_eV": 3.87, "excess_energy_eV_per_atom": 1.663, "excess_energy_per_nominal_surface_J_m2": 2.33}, "PBEsol+SOC": {"lengths_scaled_by": 0.9978, "ballistic_conductance_along": {"[100]": {"in_quanta_of_2e2_over_h": 3.93, "per_area_of_the_cross_section_per_fOhm_m2": 1.72, "the_bulk's_per_fOhm_m2": 1.26, "over_the_bulk's": 1.36, "quanta_with_the_chemical_potential_shifted_by_eV": {"-0.2": 4.43, "-0.1": 4.15, "+0.1": 3.21, "+0.2": 3.0}, "conductivity_over_the_bulk's_if_all_states_had_one_lifetime": 1.16}}, "density_of_states_at_the_chemical_potential_per_eV_and_atom_of_the_conductor": 0.829, "the_bulk's_density_of_states": 0.787}}, "agreement_on_the_conductance_per_area": {"[100]": {"range_across_methods_as_percent_of_their_mean": 4, "it_is": "above the bulk's in every method"}}, "inside_the_wire": {"about": "In r²SCAN. The shares of the conductance along [100] weigh each state by its projections on the atoms' spheres, which favour d orbitals.", "a_bond_joins_atoms_of_the_ideal_cut_within_A": 3.1, "percent_of_the_bulk's_bonds_lost": 50, "mean_change_in_a_bond's_length_percent": -4.2, "widest_distance_across_between_nuclei_A": 2.8, "percent_of_atoms_that_lost_a_bond": 100, "percent_of_the_conductance_on_those": 100}, "structure_in_r²SCAN": {"repeat_A": [[2.983, 0.0, 0.0]], "currents'_directions": {"[100]": [1.0, 0.0, 0.0]}, "atoms_A": [["Ru", 0.0, 3.5, 4.66], ["Al", 1.492, 4.841, 6.062], ["Al", 1.492, 2.159, 6.062], ["Ru", 0.0, 3.5, 7.464]]}, "notes_on_the_results": {"doubts": ["In r²SCAN a start from larger moments didn't settle or gave no result."]}, "run_times": ["r²SCAN relaxation of a bulk crystal, in VASP (2 atoms): 20 s on 16 vCPUs (AMD EPYC).", "r²SCAN bands of a bulk crystal, in VASP (2 atoms): 431 s on 16 vCPUs (Intel Xeon).", "PBEsol relaxation of a bulk crystal, in VASP, 2 runs (2 atoms): 6 to 12 s each on 16 vCPUs (AMD EPYC, Intel Xeon).", "PBEsol bands of a bulk crystal, in VASP (2 atoms): 132 s on 16 vCPUs (Intel Xeon).", "RPBE relaxation of a bulk crystal, in VASP, 2 runs (2 atoms): 7 to 16 s each on 16 vCPUs (AMD EPYC).", "RPBE bands of a bulk crystal, in VASP (2 atoms): 176 s on 16 vCPUs (Intel Xeon).", "PBEsol bands with spin–orbit coupling of a bulk crystal, in VASP (2 atoms): 924 s on 16 vCPUs (AMD EPYC).", "PBEsol relaxation of a wire, in VASP, 2 runs (4 atoms): 29 to 107 s each on 16 vCPUs (AMD EPYC).", "r²SCAN relaxation of a wire, in VASP (4 atoms): 98 s on 16 vCPUs (AMD EPYC).", "r²SCAN single point of a wire, in VASP, 4 runs (4 atoms): 71 to 2,626 s each on 16 vCPUs (AMD EPYC, Intel Xeon).", "r²SCAN bands of a wire, in VASP (4 atoms): 333 s on 16 vCPUs (AMD EPYC).", "r²SCAN single point of a bulk crystal, in VASP (2 atoms): 65 s on 16 vCPUs (AMD EPYC).", "PBEsol bands of a wire, in VASP (4 atoms): 76 s on 16 vCPUs (AMD EPYC).", "PBEsol single point of a bulk crystal, in VASP (2 atoms): 18 s on 16 vCPUs (AMD EPYC).", "RPBE bands of a wire, in VASP (4 atoms): 117 s on 16 vCPUs (AMD EPYC).", "RPBE single point of a bulk crystal, in VASP (2 atoms): 31 s on 16 vCPUs (AMD EPYC).", "PBEsol bands with spin–orbit coupling of a wire, in VASP (4 atoms): 271 s on 16 vCPUs (Intel Xeon)."]}